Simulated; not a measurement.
{"formula": "AgCrSe2", "space_group": "P6_3/mmc", "property": "refractive index and optical absorption", "method": {"name": "r²SCAN by independent particles, moved to HSE06's gap, without excitons, local fields, phonons or spin–orbit coupling", "program": "dft", "known_error": "We have no test on magnets, and in our tests on 54 other crystals with direct gaps over 1.2 eV, it missed the refractive index measured below the gap by 3% on average."}, "notes": ["In a magnet one shift for all transitions is crude, and those within an ion's own shell, which colour many such crystals, are missing.", "HSE06 can open a false gap in a magnetic chalcogenide, pnictide or intermetallic compound of V, Cr, Fe, Co or Ni that is really a metal, or make a real gap far too wide: in one of our tests three times the measured one.", "The onsets share the error of HSE06's gap. In our tests on 44 magnetic insulators of 3d metals, HSE06 missed the measured gap, mostly an edge of absorption, by 0.7 eV on average, and was usually too wide.", "The remaining notes are on the crystal's structure and ground state.", "The crystal lies 11 meV per atom above another structure of this formula, a measured one (COD 9012117) in space group R3m.", "r²SCAN can choose the wrong magnetic order, or give one to a crystal that really has none."], "caution": "The crystal's structure or ground state is in some doubt; see the notes after the results.", "values": {"refractive_index_at_long_wavelengths": 2.97, "electronic_permittivity": 8.84, "refractive_index_at_589_nm": 3.54, "refractive_index_at_589_nm_by_polarisation": {"across c": 3.5, "along c": 3.66}, "birefringence_at_long_wavelengths": 0.082, "birefringence_at_589_nm": 0.161, "abbe_number": null, "onset_of_direct_absorption_at_1_per_μm_eV": 1.86, "onset_above_band_gap_eV": 0.62, "onset_of_direct_absorption_at_10_per_μm_eV": 2.08, "direct_absorption_at_589_nm_per_μm": 10, "efficiency_of_an_ideal_solar_cell_0.5_μm_thick_by_direct_absorption_percent": 15.4}, "structure": {"cell": {"a": 3.714, "c": 15.273}, "sites": [["Ag", "2c", "1/3", "2/3", 0.25], ["Cr", "2a", 0, 0, 0], ["Se", "4f", "1/3", "2/3", 0.0879]], "relaxed_in": "r²SCAN", "starting_structure": "a calculated one from the Alexandria database"}, "ground_state": {"method": "r²SCAN", "program": "dft", "energy_above_hull_meV_per_atom": 11, "magnetic_order": "antiferromagnetic"}, "notes_on_the_results": {"notes": ["Every transition is moved up by 0.48 eV, which makes the least direct gap 1.84 eV, as in HSE06. The band gap in HSE06 is 1.25 eV, and without phonons nothing is absorbed between the two.", "The transition across r²SCAN's least direct gap, at Γ, is weak: its Kane energy 2|p|²/m is 0.57 eV, as a mean over polarisations (0.85 across c and 0.00 along c). That is summed over the 2 transitions within about 0.03 eV of the lowest. The first transition at that point whose mean Kane energy is 1 eV or more lies 0.63 eV higher.", "Some polarisation reaches 1 per μm at 1.86 eV, and at 2.16 eV all of them do, a spread of 0.30 eV. By axis, it is first reached at 1.86 eV across c and 2.16 eV along c.", "Up to 9 eV, the mean ε₂, smoothed by 0.1 eV, has peaks of 12 at 3.1 eV and 10 at 4.5 eV.", "Light of 589 nm lies above the direct gap, so the index there is the real part of a complex one, which we haven't tested and which can change fast with the wavelength. The mean index doesn't rise from 656 nm to 486, where it is 3.74 and 3.65, so it has no Abbe number.", "Sunlight (AM1.5G) offers 37.7 mA/cm² above the band gap of 1.25 eV, of which a film 500 nm thick on a mirror, with no reflection at its front, absorbs 18.0 by direct transitions. With only the radiative loss of a perfect absorber with that gap, a film's efficiency would be 15.4%. With so indirect a gap a real film also absorbs with a phonon's help, as silicon does, and could be far more efficient.", "The remaining notes are on the crystal's structure and ground state.", "Without a U, the gap in r²SCAN of a compound with moments on an open d shell can be several times too narrow."]}, "run_times": {"this_property": ["HSE06 single point with band energies, 2 runs (8 atoms, 72 k-points, bands at 2 k-points, spin-polarised): 48 to 51 s each on 16 vCPUs.", "PBEsol+U single point, 6 runs (8 atoms, 16 k-points, spin-polarised): 5 to 9 s each on 4 vCPUs (Intel Xeon), summing to 46 s.", "PBEsol+U search for the lowest filling of the orbitals (8 atoms, 16 k-points, spin-polarised, light settings): 5 s on 4 vCPUs (Intel Xeon).", "r²SCAN single point with independent-particle optics (8 atoms, 300 k-points, 110 bands, k·p interpolation between the k-points, spin-polarised): 2.1 min on 4 vCPUs (Intel Xeon).", "r²SCAN single point with independent-particle optics (8 atoms, 300 k-points, 1 k-point for the optics, 23 empty bands, spin-polarised): 69 s on 4 vCPUs (Intel Xeon).", "Together these used 43 vCPU-minutes."]}}